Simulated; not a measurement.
{"formula": "Ba3InSn8", "space_group": "P3m1", "property": "optical response and colour of a metal", "method": {"name": "r²SCAN", "program": "dft", "known_error": "In our tests on 21 metals, its reflectance near 633 nm missed the measured one by 4 percentage points in the median, but by 19 to 28 in copper, TiN and AuAl₂, and in an earlier test by 38 in VN."}, "notes": ["The spectrum is that of independent particles, without local fields or spin–orbit coupling. The free electrons' damping isn't calculated, but taken as 0.1 eV. The transitions between bands are smeared by 0.1 eV, and their lifetimes, which would smooth peaks and dips, are left out.", "A reflectance is a flat surface's at normal incidence, and the colour is that of its mirror reflection in daylight. They and ε are means over polarisations. The film is free-standing and has that mean ε, and the sunlight is AM1.5G. The sphere is far smaller than the wavelength, and a value for a range is a mean over photon energy.", "The lowest plasmon is taken as the first energy at which ε₁ rises through zero with an ε₂ under 2, or under 5 if that zero is sharp. The strongest peak of energy loss can lie far higher. Over 8 eV ε₁ often grazes zero, so the plasmon can be many eV wide, and another zero could have counted. Its energy hasn't been tested against measurement.", "The remaining notes are on the crystal's structure and ground state.", "r²SCAN puts grey tin, the reference for Sn, about 0.1 eV per atom too far below white tin, the metal (against the real difference in Mehl et al., arXiv:2010.07168). So a metal's formation energy can be about 0.1 eV too high for each Sn atom, as our fit to measured intermetallics also finds, with a wide scatter. That changes its energy above the hull only where elemental Sn is a competing phase."], "caution": "The crystal's structure or ground state is in some doubt; see the notes after the results.", "structure": {"cell": {"a": 6.482, "c": 10.514}, "sites": [["Ba", "1a", 0, 0, 0], ["Ba", "1a", 0, 0, 0.3731], ["Ba", "1b", "1/3", "2/3", 0.5301], ["In", "1b", "1/3", "2/3", 0.9437], ["Sn", "1c", "2/3", "1/3", 0.4491], ["Sn", "1c", "2/3", "1/3", 0.912], ["Sn", "3d", 0.5048, 0.4952, 0.1966], ["Sn", "3d", 0.8457, 0.1543, 0.6917]], "relaxed_in": "r²SCAN", "starting_structure": "a calculated one from the Alexandria database"}, "values": {"unscreened_plasma_energy_of_free_electrons_eV": 2.39, "least_unscreened_plasma_energy_over_polarisations_eV": 2.29, "polarisation_of_plasmon_and_onset": "along c", "lowest_plasmon_eV": 11.36, "interband_onset_eV": null, "reflectance_percent": {"450 nm": 68, "550 nm": 67, "633 nm": 68, "650 nm": 69}, "permittivity_at_633_nm": {"ε1": -13, "ε2": 24}, "interband_ε2": {"0.5 eV": 123, "0.75 eV": 87, "1 eV": 62, "1.25 eV": 52, "1.5 eV": 38, "2 eV": 24, "3 eV": 11, "5 eV": 3.8}, "plasmonic_quality_−ε1/ε2_at_633_nm": 0.53, "colour_CIELAB": {"L*": 86, "a*": 0, "b*": -1, "C*": 1}, "sunlight_absorbed_by_an_opaque_piece_percent": 30, "daylight_through_a_10_nm_film_percent": 18, "width_of_hyperbolic_range_eV": 0.0, "absorption_of_a_small_sphere_in_water_um2_per_um3": {"400 to 700 nm": 13, "700 to 1350 nm": 3.1}, "mean_interband_ε2_from_800_to_2500_nm": 69}, "ground_state": {"method": "r²SCAN", "program": "dft", "energy_above_hull_meV_per_atom": 134, "magnetic_order": "none"}, "notes_on_the_results": {"notes": ["The free electrons' plasma energy is 2.39 eV (2.3 across c and 2.6 along c). The plasmon is given for light polarised along c, where the crystal conducts best. That polarisation's ε₁ first rises through zero at 0.19 eV, but with an ε₂ of 152 that is too damped to count as a plasmon. The lowest zero that is sharp, or has little loss, is the plasmon at 11.36 eV.", "For light polarised along c, the ε₂ of the transitions between bands is already over 1 at 0.3 eV, the lowest energy that is looked at, so no onset is given. A clear window, in which it stays under 1 just above the plasmon, is looked for only where the plasmon lies under 5 eV.", "The absorption of a small sphere of it in water has no strong, clear peak between 0.5 and 5 eV, but rises to 135 μm² per μm³ by 5 eV. The sphere's plasmon needs ε₁ near −3.5 and a small ε₂.", "From 0.41 eV to 0.97 eV, ε₁ is negative for one polarisation and positive for another. But to count as hyperbolic it has to be larger in size than ε₂ in both, and no such range is 0.05 eV wide. Within that stretch it comes nearest at 0.70 eV, where ε is −26 + 97i across c and 26 + 99i along c.", "The remaining notes are on the crystal's structure and ground state.", "The crystal's relaxation moved far from the starting structure."]}, "run_times": {"this_property": ["r²SCAN single point with independent-particle optics (12 atoms, 196 k-points, 196 bands, k·p interpolation between the k-points): 5.3 min on 4 vCPUs (Intel Xeon)."]}}